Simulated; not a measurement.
{"property": "capture of carriers at a defect's level", "host": "β-Ga₂O₃", "formula": "Ga2O3", "space_group": "C2/m", "defect": "N on a site of O next to an interstitial Ga", "symbol": "N_O–Ga_i", "level": "(+1/0)", "lies_on": "site 3 of O's 3 kinds (3 Ga at a mean 1.87 Å in the crystal)", "series": ["Capture at the levels of N_O–Ga_i in β-Ga₂O₃", "Capture at the (+1/0) level of N_O in β-Ga₂O₃, alone and with a neighbouring defect", "Capture at the (+1/0) level of Ga_i in β-Ga₂O₃, alone and with a neighbouring defect"], "method": "Every value is calculated by DFT, and not measured, in our plane-wave PAW DFT code. Each is under its method's name: the screened hybrid HSE06; DD-r²SCAN, which is r²SCAN with a share of 1/ε∞ = 0.265 of unscreened exact exchange; the middle-range hybrid HISS; or plain r²SCAN, whose gap is too narrow. The cell has 170 sites, on r²SCAN's lattice, with one mean-value k-point and smooth cutoffs centred on 510 eV (HSE06 and HISS) and 540 eV (DD-r²SCAN and r²SCAN). Each charge's start came from a search of many sites, shapes and spins in r²SCAN and HSE06, on an earlier build. HSE06 relaxed those starts. To find two states that a downhill path joins, one charge's structure is then given the other charge and relaxed. Each method relaxed both states at those spins, and followed each along the line through the minima, with closed shells kept unpolarised. Lower electronic states were searched for at both minima's structures, and not at the other points. The points take a looser SCF tolerance than the default, which moved a test's energy by under 0.2 meV. Where the carrier leaves its orbital on the defect, the difference of the two curves is extended as a straight line. Levels have Kumagai and Oba's correction (Phys. Rev. B 89, 195205), and count from that method's own band edges. The ions beyond the cell are added, as a second vibration that a point charge displaces, to the relaxation energies, Huang–Rhys factors, light, barriers and cross-sections. Cross-sections follow Alkauskas, Yan and Van de Walle (Phys. Rev. B 90, 075202), on each method's anharmonic curves. All take HSE06's electron–phonon coupling with the bands within 26 meV of the edge, uncorrected for the cell's charge, and a point charge's Sommerfeld factor at HSE06's harmonic mean mass. That analysis is by our own code. There is no spin–orbit coupling, dispersion term, vibrational entropy or narrowing of the gap by vibrations.", "lab_check": {"result": "This kind missed most of the marks that were set before it was compared with measurements. Only its levels passed. The figures are HSE06's, mostly for Si, Ge and GaN, and no gate oxide or silicon nitride was checked.", "levels": "Passed in HSE06 and DD-r²SCAN, and missed in the other two. 55 of 57 were found, and missed by 0.13 eV on average (10% of the gap), and by up to 0.67. DD-r²SCAN's missed by 0.13, HISS's by 0.18 and r²SCAN's by 0.28. Differences within a host missed by 0.14 eV, which is 90% of their mean size, though those over 0.2 eV had the right sign in 93% of pairs. The only three in oxides (Ga₂O₃ and ZnO) were all about 0.4 eV too shallow (34 to 71% of their depth). HSE06's gaps of GaN and AlN are 8% too narrow, and the other hybrids' 5 to 16% too wide. Oxides' gaps may be further off.", "relaxation_energies": "Missed. 20 were too large by 0.17 eV on average (53% of the measured mean), as an offset and not a factor, and the other hybrids' were larger still. In GaN about 0.07 eV of that comes from how the measured ones are defined. Changes within a host were good to 28%, and those over 0.1 eV had the right sign in 96% of pairs. Ten phonon energies were 37% too low, largely as they leave out the ions beyond the cell.", "light": "Missed. All 16 energies were too low, by 0.45 eV on average (17%; DD-r²SCAN's missed by 12% and HISS's by 11%) and by up to 1.3 in ZnO, though changes over 0.2 eV within a host all had the right sign. Ten widths in GaN were within 11% on average, but their order was unreliable.", "cross_sections": "Missed badly. 30 of 44 got a value. The 16 that release under three times their relaxation energy were off by a median factor of 10, and by up to 10⁵. The other 14 were off by a median factor of about 6,000, and by up to 10¹⁰ or more, nearly all too low, as were all 7 at attractive centres.", "barriers": "Missed. The cross-sections' own had a value for only 11, which missed by 0.02 eV on average, or as much as their size. Of the 16 classical barriers on the curves, 8 were under 0.1 eV, and the rest were 0.12 to 2.3 eV. So a high barrier or a small cross-section here doesn't show that the real capture is slow."}, "known_error": "A random sample, of 69 levels of 25 defects, was repeated in HSE06 in a cell about twice as large, at one k-point. In gaps over 2 eV the levels moved by 0.3% of the gap on average, the relaxation energies by 1.5% of their mean and the barriers by 5% of theirs. In narrower gaps those were 1.3%, 7% and 27%, the last mostly in a few cases. Cross-sections typically moved under twofold, but at worst by over 10⁵ (in Ge). By the later, fuller set of those repeats, about one in nine distances between the minima, and one in seven Huang–Rhys factors, moved by 10% or more. Searching 26 crossings in all coordinates changed their barriers by about 20% of their mean, and lowered 5 by over 0.1 eV. In a small cell, VASP's HSE06 repeated 172 sums of the two relaxation energies to 0.3% of their mean in the wider gaps, and to 0.5% in the narrower. In one more it ended in another electronic state, and was 55% higher. A barrier that rests on an extended curve is rough. Searching 61 defects again, with three times the random moves, found a lower state at 7 of their 183 stable charges (4%).", "definitions": "Q is the mass-weighted distance along the straight line from the higher charge's minimum (x = 0) to the lower's (x = 1). A charge's relaxation energy is its energy at the other's structure above its own minimum. Its phonon energy is from the cell's curvature along Q about that minimum, and its Huang–Rhys factor counts the phonons in its relaxation. A barrier on the curves is the least classical energy at which the two states meet, with the carrier at its band's edge. Tunnelling or a crossing off the line can make a real activation energy far lower, and a repulsive centre's field adds to it. Marcus's is (released − λ)²/4λ, for the mean relaxation energy λ, where the two are within twofold. A capture is inverted if it releases more than the final charge's relaxation energy. Light's energies are vertical ones, between the level and that band's edge. They're given where they lie in the gap and both charges keep the carrier on the defect, and don't show that it glows. A width is at half height, for a Gaussian. It takes one vibration along the line for all those in the cell, and so is narrower than they would give wherever soft and stiff ones both take part. A cross-section is for direct capture by many phonons alone, into one final structure, and is the coefficient over √(3kT/m), with the density-of-states mass. It leaves out capture through excited or hydrogen-like states, other vibrations, Auger capture and light, so a real one can be far larger. The carrier is taken to be in its band, though many oxides trap holes by themselves. A host's atom between the sites, with an empty site beside it, has sometimes just swung aside by about 1 Å, with its bonds whole. A small v is a vacancy.", "notes_with_values_in_HSE06_unless_they_name_another_method": ["In this host HSE06 traps a hole with no defect, about 0.24 eV from its band's edge. So a defect binds one only by as much as its level is deeper than that.", "Some of these results are doubtful; see the notes after them."], "band_gap_eV": {"HSE06": 4.21, "DD-r²SCAN": 5.54, "HISS": 5.39, "r²SCAN": 3.02}, "level_above_valence_band_eV": {"HSE06": 3.69, "DD-r²SCAN": 4.44, "HISS": 4.3, "r²SCAN": 2.85}, "distance_between_the_minima_u½Å": {"HSE06": 4.84, "DD-r²SCAN": 4.96, "HISS": 4.92, "r²SCAN": 4.74}, "longest_move_of_an_atom_Å": {"HSE06": 0.4, "DD-r²SCAN": 0.4, "HISS": 0.39, "r²SCAN": 0.4}, "part_of_each_relaxation_energy_from_ions_beyond_the_cell_eV": 0.3, "states": [{"charge": 1, "net_spin_μB": 1, "structure_in_HSE06": "One Ga lies between the sites, with 4 O at 1.85 to 2.14 Å and 1 Ga at 2.52 Å. One N lies on a 3-fold site of O, with 4 Ga at 1.87 to 1.98 Å. One Ga lies between the sites, with 3 O at 1.85 to 1.95 Å, 1 N at 1.96 Å and 1 Ga at 2.52 Å. A 6-fold site of Ga is empty, 1.28 Å from the Ga, 3.20 Å from the N and 1.24 Å from the Ga.", "relaxation_energy_eV": {"HSE06": 1.44, "DD-r²SCAN": 1.57, "HISS": 1.66, "r²SCAN": 1.27}, "phonon_energy_meV": {"HSE06": 21, "DD-r²SCAN": 22, "HISS": 23, "r²SCAN": 18}, "Huang_Rhys_factor": {"HSE06": 58.0, "DD-r²SCAN": 61.0, "HISS": 64.0, "r²SCAN": 57.0}}, {"charge": 0, "net_spin_μB": 0, "structure_in_HSE06": "One N lies on a 3-fold site of O, with 4 Ga at 1.88 to 1.98 Å. One Ga lies between the sites, with 3 O at 1.88 to 2.17 Å, 1 N at 1.91 Å and 1 Ga at 2.22 Å. Those two atoms are 1.91 Å apart. Of the host's other atoms, these have drawn apart: O–Ga from 2.08 to 2.93 Å, O–Ga from 2.08 to 2.92 Å and O–Ga from 1.94 to 3.05 Å.", "relaxation_is_a_rough_one_from_an_extended_curve_in": "HSE06 and r²SCAN", "relaxation_energy_eV": {"HSE06": 1.14, "DD-r²SCAN": 1.33, "HISS": 1.5, "r²SCAN": 1.08}, "phonon_energy_meV": {"HSE06": 24, "DD-r²SCAN": 25, "HISS": 25, "r²SCAN": 23}, "Huang_Rhys_factor": {"HSE06": 38.0, "DD-r²SCAN": 45.0, "HISS": 51.0, "r²SCAN": 38.0}}], "electron_capture": {"reaction": "N_O–Ga_i(+1) + e⁻ → N_O–Ga_i(0)", "centre": "attractive", "energy_released_eV": {"HSE06": 0.52, "DD-r²SCAN": 1.1, "HISS": 1.09, "r²SCAN": 0.18}, "barrier_rests_on_an_extended_curve_in": "r²SCAN", "barrier_on_the_curves_eV": {"DD-r²SCAN": 0.02, "HISS": 0.05}, "Marcus's_barrier_eV": {"HSE06": 0.11, "DD-r²SCAN": 0.02, "HISS": 0.04, "r²SCAN": 0.21}, "absorbed_light_that_frees_the_carrier_eV": {"HSE06": 1.96, "DD-r²SCAN": 2.67, "HISS": 2.74, "r²SCAN": 1.45}, "doubts_on_the_cross_section": "A value over 1.6e-13 cm² passes what s-wave scattering allows at 300 K, so it only shows that the capture is very fast.", "direct_multiphonon_cross_section_at_300_K_cm²": {"HSE06": 4.4e-14, "DD-r²SCAN": 2.8e-12, "HISS": 7e-13, "r²SCAN": 9.6e-16}, "its_range_among_the_hybrids_in_decades": 1.8, "in_HSE06": {"coupling_eV_per_u½Å": 0.14, "coupling_taken_at": "N_O–Ga_i(0)", "Sommerfeld_factor_at_300_K": 7.7, "coefficient_at_300_K_cm³_per_s": 9.8e-07, "cross_section_cm²": {"150 K": 9e-15, "450 K": 8.2e-14}, "its_activation_energy_near_300_K_eV": 0.05}}, "hole_capture": {"reaction": "N_O–Ga_i(0) + h⁺ → N_O–Ga_i(+1)", "centre": "neutral", "energy_released_eV": {"HSE06": 3.69, "DD-r²SCAN": 4.44, "HISS": 4.3, "r²SCAN": 2.85}, "Marcus's_barrier_eV": {"HSE06": 1.12, "DD-r²SCAN": 1.55, "HISS": 1.17, "r²SCAN": 0.6}, "emitted_light_eV": {"HSE06": 2.25, "DD-r²SCAN": 2.87, "HISS": 2.65, "r²SCAN": 1.58}, "its_width_at_0_K_eV": {"HSE06": 0.5, "DD-r²SCAN": 0.51, "HISS": 0.53, "r²SCAN": 0.49}, "doubts_on_the_cross_section": "The coupling along the line is very weak, as it is where symmetry forbids it, so other vibrations, or a band just past the edge, may carry the capture.", "direct_multiphonon_cross_section_at_300_K_cm²": {"HSE06": "under 1e-24", "DD-r²SCAN": "under 1e-24", "HISS": "under 1e-24", "r²SCAN": 1.3e-24}, "in_HSE06": {"coupling_eV_per_u½Å": 0.0008, "coupling_taken_at": "N_O–Ga_i(0)", "Sommerfeld_factor_at_300_K": 1.0}}, "agreement_between_methods": {"the_level_lies": {"in the gap's upper half": "HSE06, DD-r²SCAN, HISS and r²SCAN"}, "the_lower_barrier_on_the_curves_is": {"the electron's": "HSE06, DD-r²SCAN, HISS and r²SCAN"}, "the_electron's_capture_is": {"not inverted": "HSE06, DD-r²SCAN, HISS and r²SCAN"}, "the_hole's_capture_is": {"inverted": "HSE06, DD-r²SCAN, HISS and r²SCAN"}, "range_of_λ_among_the_hybrids_as_percent_of_its_mean": 20}, "atoms_in_HSE06": {"orbital_that_takes_the_carrier": "By Löwdin's projections at x = 0.5 and one k-point, which can make like atoms differ, it has 23% on Ga2 (mostly p), 19% on Ga1 (mostly p), 7% on O6 (mostly p), 7% on O5 (mostly p), 6% on O2 (mostly p) and 6% on O1 (mostly p), and 5% on the half of the atoms that is furthest from the defect.", "bonds_and_near_distances_that_change_most_Å_from_+1_to_0": ["O7–Ga1 2.138 → 2.750", "Ga1–Ga2 2.522 → 2.225", "O6–Ga2 1.953 → 2.168", "O5–Ga2 1.953 → 2.167", "O7–Ga7 2.116 → 1.978", "O7–Ga6 2.099 → 1.972"], "columns": "atom | place at x = 0, in Å from the defect's middle | move to x = 1, in Å | moments at x = 0 and 1, in μB | Bader charges likewise", "nearest_atoms": ["Ga1 | 1.53 0.00 -1.40 | -0.30 0.00 0.26 | 0.20 0.00 | 1.66 1.40", "N1 | -1.74 0.00 1.67 | -0.01 -0.01 0.03 | 0.00 0.00 | -1.69 -1.68", "Ga2 | -0.37 0.00 0.27 | -0.16 0.00 -0.04 | 0.24 0.00 | 1.56 1.26", "O1 | 1.01 1.70 -1.91 | 0.14 0.02 0.00 | 0.07 0.00 | -1.32 -1.33", "O2 | 1.01 -1.70 -1.90 | 0.14 -0.02 0.00 | 0.07 0.00 | -1.32 -1.33", "O3 | -1.57 0.00 -1.14 | -0.26 0.00 0.01 | 0.06 0.00 | -1.33 -1.36", "Ga3 | -1.01 -1.59 2.33 | 0.02 -0.02 -0.01 | 0.01 0.00 | 1.90 1.90", "Ga4 | -1.01 1.60 2.31 | 0.02 0.01 0.00 | 0.01 0.00 | 1.90 1.90", "O4 | 2.69 0.01 0.09 | -0.02 -0.01 0.00 | 0.06 0.00 | -1.35 -1.35", "O5 | 0.39 1.67 0.94 | 0.00 0.13 0.07 | 0.07 0.00 | -1.34 -1.35", "O6 | 0.39 -1.66 0.96 | 0.00 -0.13 0.07 | 0.07 0.00 | -1.34 -1.35", "Ga5 | -3.71 0.00 1.53 | -0.01 0.00 0.01 | 0.00 0.00 | 2.00 2.00", "O7 | 3.20 0.01 -2.72 | 0.14 0.00 -0.16 | 0.00 0.00 | -1.36 -1.35", "Ga6 | 3.66 1.54 -4.08 | 0.04 -0.02 -0.01 | 0.00 0.00 | 2.05 2.05", "Ga7 | 3.66 -1.54 -4.09 | 0.03 0.02 0.00 | 0.00 0.00 | 2.05 2.05"]}, "curves_in_HSE06": {"columns": "x | Q in u½Å | the cell's energy in eV above its own minimum, of N_O–Ga_i(+1) | of N_O–Ga_i(0). Brackets mark a point that the curve leaves out, as one charge's electrons are changing their state there or before it, and a dash one that wasn't obtained.", "points": ["-0.99 | -4.78 | 2.710 | (3.507)", "-0.84 | -4.05 | 1.535 | (2.321)", "-0.64 | -3.08 | 0.694 | (1.478)", "-0.35 | -1.72 | 0.175 | (0.994)", "0.00 | 0.00 | 0.000 | (0.742)", "0.25 | 1.21 | 0.071 | 0.547", "0.50 | 2.42 | 0.278 | 0.306", "0.75 | 3.63 | 0.627 | 0.091", "1.00 | 4.84 | 1.140 | 0.000", "1.32 | 6.40 | 2.093 | 0.195", "1.56 | 7.53 | 3.017 | 0.622", "1.81 | 8.77 | 4.293 | 1.418", "2.07 | 10.03 | 5.893 | 2.616"]}, "host_crystal": {"primitive_cell_Å": ["0.0000 3.0398 0.0000", "-1.3888 0.0000 5.6410", "6.1283 -1.5199 0.0022"], "supercell_matrix": [[-2, -2, -1], [-4, 1, 0], [1, -1, -2]], "nearest_image_Å": 12.6, "means_over_directions_in_r²SCAN": {"optical_permittivity": 3.78, "static_permittivity": 11.0, "mean_longitudinal_optical_phonon_meV": 80}, "masses_of_one_band_and_valley_in_HSE06": {"electron": {"density_of_states": 0.27, "harmonic_mean": 0.27}, "hole": {"density_of_states": 3.7, "harmonic_mean": 3.6}}}, "notes_on_the_results": {"notes_with_values_in_HSE06_unless_they_name_another_method": ["N_O–Ga_i(+1) is never the lowest charge (a negative U), by at least 0.47 eV: +2 and 0 are equal at 4.16 eV from the valence band's edge, though their lowest states and its own aren't all on one kind of site."]}, "run_times": ["HSE06 relaxation and search for lower electronic states in our DFT code, 3 runs (171 atoms): 23 s each on one H100.", "HSE06 in our DFT code: both charges' relaxations, the points of both curves, and the searches for lower electronic states (171 atoms): 252 s on one H100.", "HSE06 relaxation of the perfect supercell, and band edges in the primitive cell, in our DFT code (170 atoms): 19 s on one H200.", "HSE06 electron–phonon couplings with the band edges in our DFT code (171 atoms): 166 s on one H100.", "DD-r²SCAN in our DFT code: both charges' relaxations, the points of both curves, and the searches for lower electronic states (171 atoms): 311 s on one H100.", "DD-r²SCAN relaxation of the perfect supercell, and band edges in the primitive cell, in our DFT code (170 atoms): 17 s on one H200.", "HISS in our DFT code: both charges' relaxations, the points of both curves, and the searches for lower electronic states (171 atoms): 281 s on one H100.", "HISS relaxation of the perfect supercell, and band edges in the primitive cell, in our DFT code (170 atoms): 51 s on one H200.", "r²SCAN in our DFT code: both charges' relaxations, the points of both curves, and the searches for lower electronic states (171 atoms): 1,234 s on 32 vCPUs (AMD EPYC 9755).", "r²SCAN relaxation of the perfect supercell, and band edges in the primitive cell, in our DFT code (170 atoms): 20 s on 32 vCPUs (AMD EPYC)."]}